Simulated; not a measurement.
{"formula": "RbAuUSe3", "space_group": "Cmcm", "property": "Bader charges", "method": {"name": "r²SCAN+rVV10, with Bader's analysis of the density", "program": "our DFT code", "known_error": "In our tests on over 100 crystals, our DFT code's and VASP's mean charges of an element differed by 0.01 e in the median, and by about 0.3 e at most, in perchlorates, where our DFT code's match a calculation with all the electrons."}, "notes": ["Sites are numbered by element in the order of the structure's list, and are given only where an element's atoms differ by 0.05 e or more.", "A Bader charge is not an oxidation state: in a salt it's usually smaller, and in an alloy it also counts how the atoms share the space.", "Our own script averages the atoms' charges, and gives any maximum of the density on a bond between two like atoms of a non-metal or metalloid to those atoms.", "The values leave out spin–orbit coupling.", "The remaining notes are on the crystal's structure and ground state.", "A partly filled 5f shell has several states in r²SCAN, and a calculation can end in one that is up to 0.1 eV per atom above the lowest, with another gap and another ranking of the magnetic orders.", "The ground state's moments on uranium are the spins alone, without the orbital moments that spin–orbit coupling brings. The real moments on uranium, and their order, may be quite different, or they may vanish.", "r²SCAN puts the filled 5f levels of uranium too high and the empty ones too low, so the real gap may be much wider than r²SCAN's.", "The ground state leaves out spin–orbit coupling, which may narrow its gap.", "r²SCAN+rVV10 can choose the wrong magnetic order, or give one to a crystal that really has none."], "caution": "The crystal's structure or ground state is in some doubt; see the notes after the results.", "structure": {"cell": {"a": 4.171, "b": 15.013, "c": 10.738}, "sites": [["Rb", "4c", 0, 0.2517, 0.25], ["Au", "4c", 0, 0.5442, 0.25], ["U", "4a", 0, 0, 0], ["Se", "4c", 0, 0.9336, 0.25], ["Se", "8f", 0, 0.3707, 0.5438]], "relaxed_in": "r²SCAN+rVV10", "starting_structure": "a calculated one from the Materials Project"}, "values": {"mean_charges_e": {"Rb": 0.81, "Au": -0.19, "U": 1.96, "Se": -0.86}, "charges_of_unlike_sites_e": {"Se1": -0.8, "Se2": -0.89}, "mean_basin_volumes_Å3": {"Rb": 27.1, "Au": 23.7, "U": 20.4, "Se": 32.3}}, "ground_state": {"method": "r²SCAN+rVV10", "program": "our DFT code", "energy_above_hull_meV_per_atom": 0, "magnetic_order": "ferromagnetic", "kind_of_order_is_decided_in_this_method": false}, "notes_on_the_results": {"notes": ["The remaining notes are on the crystal's structure and ground state.", "The magnetic order is undecided, since the lowest states are too close to rank with confidence.", "The magnetic order is in doubt, since the runs that ranked the orders may have filled the orbitals differently."]}, "run_times": {"this_property": ["Our DFT code, r²SCAN+rVV10 single point with Bader charges (12 atoms, 120 k-points, spin-polarised): 3.4 min on 16 vCPUs (AMD EPYC)."]}}